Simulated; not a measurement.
{"stack_from_the_bottom_up": "Rh(111) | WSi2(110)", "subject": "The electrical resistance and the adhesion of a clean, sharp join of two conductors, as at the floor of a via in a chip's wiring.", "series": ["Sharp joins with Rh(111) (what changes is the other conductor, and with it the match of the lattices)", "Sharp joins with WSi2(110) (what changes is the other conductor, and with it the match of the lattices)"], "method": {"structure": "Plane-wave PAW r²SCAN in our DFT code, at 0 K, with a smooth cutoff centred on 450 eV and no spin–orbit coupling. The slab has 30 atoms and 18 Å², with vacuum beyond it and a dipole correction. Its crystals share one plane lattice, at which each bulk was relaxed along the normal. Each lead's outer planes keep that bulk's spacing, and the upper ones move as one block. The rest was relaxed with 44 k-points in the plane and 0.2 eV of Gaussian smearing, without spin.", "search": "The learned potentials PET-MAD-XS and PET-MAD proposed forms, in 360 relaxations and short anneals. Those varied each crystal's translation and twin, and the number of each lead's atoms at its face (by whole formula units), which come from or go to its bulk. 2 of 2 independent searches ended within 0.01 J/m² of PET-MAD's lowest. r²SCAN relaxed 4 forms, and the lowest that kept both leads' crystals whole is given, whose start PET-MAD had put 0.03 J/m² over its own. The faces, their terminations and orientation, and the repeat were chosen, and not searched. The interfaces were kept sharp, so mixing and reaction weren't tried.", "resistance": "Landauer transmission at zero bias between two semi-infinite perfect crystals, from plane-wave PAW DFT in our DFT code, in r²SCAN, PBEsol, LAK (the meta-GGA of Lebeda, Aschebrock and Kümmel) and PBEsol+SOC (with spin–orbit coupling), all on one structure. The junction's potential comes from a slab of 60 atoms, with about 15 Å or more of each crystal, k-points that span 38 Å or more, a Gaussian smearing of 0.1 eV and no search for lower electronic states. Each crystal's potential comes from a bulk run of its own. The plane waves fade out smoothly around 450 eV in r²SCAN, 360 eV in PBEsol, 570 eV in LAK and 360 eV in PBEsol+SOC. The conductance per area, G, is averaged over the electrons' energies at 300 K, with the atoms at rest, and is summed over 1,630 inequivalent k-points in r²SCAN, which the program refined. With G₁ and G₂ the perfect crystals' ballistic conductances, the specific resistance is 1/G − (1/G₁ + 1/G₂)/2, a formula that takes the arriving electrons' directions to be randomised. 1 fΩ m² is 10⁻¹⁵ Ω m².", "adhesion": "The work of adhesion parts two materials. A bare lead is left with a perfect, pure face, for which any atoms come from or go to its bulk. Each half keeps the stack's plane lattice, and was shaken and relaxed by r²SCAN, with no search for reconstructions. The energies are single points with 84 k-points and 0.15 eV of smearing, extrapolated to none, each with a search for lower electronic states, which tries other magnetic orders in r²SCAN only. PBEsol and RPBE use r²SCAN's structures, scaled evenly to their own mean volume of the two leads."}, "checks_and_errors": {"resistance": "This method missed its lab check. On sharp joins of 27 pairs of elemental metals, the main method differed from the resistances measured in cold, mostly sputtered multilayers by a factor of 1.8 on average, with 16 too high, and several off by over threefold. A magnet counted by a quarter of the sum of its two spins' resistances. Without the 4 pairs that mix most in those samples the mean factor was 1.6. Where two pairs' measurements differ by over 75%, it ordered them rightly 83% of the time. Through a layer of h-BN it was many orders of magnitude under the one measurement, whose transferred sheet may not have been in clean contact. We found no usable measurement for a conducting liner, a residue or a compound's join. As a second code, SIESTA with TBtrans repeated 88 of our smaller junctions in PBEsol, on the same structures and by the same formula. Of those, 53 had a liner or residue, and 81 were drawn at random. It gave no result on 2 more. It hadn't finished 2 more. Our DFT code's whole resistance differed from SIESTA's by a median 1.9%, and by at most 17%.", "adhesion": "Works of adhesion missed our lab check, on 12 similar pairs, nearly all with Cu. Clean cells at 0 K differed from the measurements, most of which were made hot, by 99% of their size on average (10 too high).", "our_tests_of_these_stacks": "In 12 stacks, longer leads with refined k-points moved the resistance by under 4%, but by 9% through graphene. In eight, denser k-points moved the work by under 1%. Relaxing 4 Å more of each lead moved the work by up to 3%, and the resistance by up to 4% in six joins and by 5, 9 and 21% through three crystalline films. In 12 joins drawn at random, a search of twice the effort from another seed found a form over 0.01 J/m² lower once, by 0.02 J/m². Another orientation can change both values far more. ", "limits": "A real join is often rough, mixed or contaminated. A small repeat has no widely spaced misfit dislocations, and fixes the crystals' orientation and strain."}, "layers_in_r²SCAN": {"lower Rh": {"crystal": "fcc", "surface_cells": 3, "principal_strains_in_the_plane_percent": [-1.2, -1.6], "strain_along_the_normal_percent": 0.8}, "upper WSi2": {"crystal": "C11b", "surface_cells": 1, "principal_strains_in_the_plane_percent": [1.7, 1.2], "strain_along_the_normal_percent": -0.5, "least_angle_between_its_closest_rows_and_those_of_the_crystal_below_deg": 0}, "atoms_added_to_the_lower_and_the_upper_lead's_perfect_face": [0, 0]}, "resistance": {"by_method": {"r²SCAN": {"specific_resistance_fOhm_m2": 10.1, "conductance_per_fOhm_m2": 0.07076, "perfect_crystal's_ballistic_conductance_per_fOhm_m2": {"lower Rh": 2.25, "upper WSi2": 0.133}, "percent_of_channels_reflected": {"lower Rh": 96.9, "upper WSi2": 46.7}, "percent_that_must_reflect_for_want_of_a_channel_at_the_same_wavevector_of_this_cell": {"lower Rh": 94.0, "upper WSi2": 0.0}, "program's_estimate_of_the_k_sum's_error_in_the_conductance_percent": 1.0}, "PBEsol": {"specific_resistance_fOhm_m2": 9.95, "conductance_per_fOhm_m2": 0.07307, "perfect_crystal's_ballistic_conductance_per_fOhm_m2": {"lower Rh": 2.25, "upper WSi2": 0.142}, "percent_of_channels_reflected": {"lower Rh": 96.8, "upper WSi2": 48.6}, "percent_that_must_reflect_for_want_of_a_channel_at_the_same_wavevector_of_this_cell": {"lower Rh": 94.0, "upper WSi2": 0.0}, "program's_estimate_of_the_k_sum's_error_in_the_conductance_percent": 1.0}, "LAK": {"specific_resistance_fOhm_m2": 9.98, "conductance_per_fOhm_m2": 0.07118, "perfect_crystal's_ballistic_conductance_per_fOhm_m2": {"lower Rh": 2.27, "upper WSi2": 0.13}, "percent_of_channels_reflected": {"lower Rh": 96.9, "upper WSi2": 45.2}, "percent_that_must_reflect_for_want_of_a_channel_at_the_same_wavevector_of_this_cell": {"lower Rh": 94.0, "upper WSi2": 0.0}, "program's_estimate_of_the_k_sum's_error_in_the_conductance_percent": 1.0}, "PBEsol+SOC": {"specific_resistance_fOhm_m2": 9.99, "conductance_per_fOhm_m2": 0.07205, "perfect_crystal's_ballistic_conductance_per_fOhm_m2": {"lower Rh": 2.19, "upper WSi2": 0.136}, "percent_of_channels_reflected": {"lower Rh": 96.7, "upper WSi2": 47.2}, "percent_that_must_reflect_for_want_of_a_channel_at_the_same_wavevector_of_this_cell": {"lower Rh": 94.0, "upper WSi2": 0.0}, "program's_estimate_of_the_k_sum's_error_in_the_conductance_percent": 1.0}}, "range_across_methods_as_percent_of_their_mean": 1.9, "what_it_adds_to_a_via_of_10_by_10_nm_in_r²SCAN_ohm": 101, "specific_resistance_if_the_join_scattered_every_electron_at_random_from_r²SCAN's_leads_fOhm_m2": 3.99}, "adhesion": {"lower Rh | upper WSi2": {"work_of_adhesion_J_m2": {"r²SCAN": 4.84, "PBEsol": 5.12, "RPBE": 4.12}, "work_functions_of_the_parted_faces_in_r²SCAN_eV": {"lower half": 5.19, "upper half": 4.26}}}, "with_copper_for_comparison": {"Cu(111) | Rh(111)": {"specific_resistance_fOhm_m2": {"r²SCAN": 0.422, "PBEsol": 0.427, "LAK": 0.418}, "work_of_adhesion_J_m2": {"r²SCAN": 3.27, "PBEsol": 3.48, "RPBE": 2.46}}, "Cu(111) | WSi2(110)": {"specific_resistance_fOhm_m2": {"r²SCAN": 11.6, "PBEsol": 10.9, "LAK": 11.8, "PBEsol+SOC": 11.1}, "work_of_adhesion_J_m2": {"r²SCAN": 3.0, "PBEsol": 3.28, "RPBE": 2.36}}}, "bonds_and_charges_in_r²SCAN": {"lower Rh | upper WSi2": {"spacing_of_the_two_first_layers_A": 2.12, "their_ranges_of_heights_A": [0.34, 0.07], "pairs_of_the_two_materials": {"Rh-Si": {"shortest_A": 2.33, "within_3.04_A": {"per_nm2": 21.9, "mean_A": 2.44}}, "Rh-W": {"shortest_A": 2.65, "within_3.44_A": {"per_nm2": 21.9, "mean_A": 2.83}}}, "atoms_at_the_interface": {"lower Rh": {"Rh": {"atoms": 3, "mean_bader_charge_e": -0.32, "mean_hirshfeld_moment_muB": -0.01}}, "upper WSi2": {"W": {"atoms": 1, "mean_bader_charge_e": 0.37, "mean_hirshfeld_moment_muB": 0.0}, "Si": {"atoms": 2, "mean_bader_charge_e": 0.3, "mean_hirshfeld_moment_muB": 0.0}}}}, "the leads' deeper relaxed planes": {"lower Rh": {"Rh": {"atoms": 6, "mean_bader_charge_e": 0.0, "mean_hirshfeld_moment_muB": -0.05}}, "upper WSi2": {"W": {"atoms": 2, "mean_bader_charge_e": 0.16, "mean_hirshfeld_moment_muB": 0.0}, "Si": {"atoms": 4, "mean_bader_charge_e": -0.07, "mean_hirshfeld_moment_muB": 0.0}}}, "net_bader_charge_e_per_nm2": {"lower Rh": -5.4, "upper WSi2": 5.4}}, "notes": ["In r²SCAN, PBEsol, LAK and PBEsol+SOC: a crystal has few channels. ", "r²SCAN found moments of up to 0.2 μB in the stack and 0.3 μB in the lower half, counting the slab's far faces. The other methods' single points lost them, so those moments may be an artefact of r²SCAN."], "structure": {"about": "The relaxed slab. Its first 6 atoms and its next 6 are perfect crystal, which the lower and the upper lead continue.", "cell_A": [[4.5983, 0.0, 0.0], [-2.2992, 3.9665, 0.0], [0.0, 0.0, 34.0]], "atoms_A": [["Rh", 3.824, 1.322, 8.712], ["Rh", 1.525, 0.0, 8.712], ["Rh", 1.525, 2.644, 8.712], ["Rh", 3.055, 2.644, 6.5], ["Rh", 0.756, 1.322, 6.5], ["Rh", 3.055, 0.0, 6.5], ["W", 2.646, 0.587, 24.301], ["Si", 0.346, 1.893, 24.301], ["Si", 2.646, 3.248, 24.301], ["W", 0.346, 0.587, 26.561], ["Si", 2.646, 1.893, 26.561], ["Si", 0.346, 3.248, 26.561], ["Rh", 3.795, 1.284, 15.297], ["Rh", -0.774, 3.904, 15.297], ["Rh", 1.506, 2.595, 15.639], ["Rh", 3.043, 2.649, 13.096], ["Rh", 0.769, 1.332, 13.127], ["Rh", 0.771, 3.952, 13.099], ["Rh", -0.001, 0.005, 10.883], ["Rh", -0.004, 2.646, 10.907], ["Rh", 2.298, 1.321, 10.903], ["W", 0.35, 0.584, 17.582], ["Si", 2.716, 1.893, 17.511], ["Si", 0.278, 3.243, 17.513], ["W", 2.645, 0.586, 19.791], ["Si", 0.35, 1.899, 19.78], ["Si", 2.641, 3.24, 19.779], ["W", 0.346, 0.587, 22.047], ["Si", 2.646, 1.894, 22.045], ["Si", 0.345, 3.246, 22.045]]}, "run_times": ["r²SCAN relaxation of a bulk crystal, in our DFT code (1 atoms): 4 s on 8 vCPUs (AMD EPYC).", "r²SCAN relaxation of a bulk crystal, in our DFT code (3 atoms): 17 s on 16 vCPUs (AMD EPYC).", "r²SCAN relaxation of the bulk crystals on their common plane lattice, in our DFT code (3 atoms): 40 s on 16 vCPUs (AMD EPYC).", "search for the stack's forms with the learned potentials PET-MAD-XS and PET-MAD, 2 runs (30 atoms): 152 to 186 s each on 16 vCPUs (AMD EPYC).", "r²SCAN relaxation of the stack, in our DFT code, 4 runs (30 atoms): 63 to 111 s each on 16 vCPUs (AMD EPYC, Intel Xeon).", "r²SCAN single point, in our DFT code, 3 runs (15 to 30 atoms): 183 to 556 s each on 16 vCPUs (AMD EPYC, Intel Xeon).", "r²SCAN relaxation of one of the parted halves, in our DFT code, 2 runs (15 atoms): 19 to 39 s each on 16 vCPUs (AMD EPYC, Intel Xeon).", "PBEsol relaxation of a bulk crystal, in our DFT code (1 atoms): 9 s on 8 vCPUs (AMD EPYC).", "PBEsol relaxation of a bulk crystal, in our DFT code (3 atoms): 21 s on 16 vCPUs (AMD EPYC).", "PBEsol single point, in our DFT code, 3 runs (15 to 30 atoms): 37 to 284 s each on 16 vCPUs (AMD EPYC, Intel Xeon).", "RPBE relaxation of a bulk crystal, in our DFT code (1 atoms): 6 s on 8 vCPUs (AMD EPYC).", "RPBE relaxation of a bulk crystal, in our DFT code (3 atoms): 21 s on 16 vCPUs (AMD EPYC).", "RPBE single point, in our DFT code, 3 runs (15 to 30 atoms): 51 to 89 s each on 16 vCPUs (AMD EPYC, Intel Xeon).", "r²SCAN transmission in our DFT code, 2 runs (60 atoms): 905 to 947 s each on 16 vCPUs (AMD EPYC, Intel Xeon).", "PBEsol transmission in our DFT code, 2 runs (60 atoms): 289 to 2,200 s each on 16 vCPUs (AMD EPYC, Intel Xeon).", "LAK transmission in our DFT code, 2 runs (60 atoms): 367 to 1,398 s each on 16 vCPUs (AMD EPYC).", "PBEsol+SOC transmission in our DFT code, 2 runs (60 atoms): 111 to 312 s each on one H100."]}